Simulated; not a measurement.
{"formula": "CdP4", "space_group": "P2_1/c", "property": "point defect", "of": {"defect": "As on P's site", "site": ["P", "4e", 0.2623, 0.2104, 0.7519]}, "method": {"name": "r²SCAN supercell at one k-point, searched from several starting structures in PBEsol, corrected for its size, and set against HSE06's band edges", "program": "VASP 6.6.1, with our DFT code for the band edges and the permittivity, and pydefect 0.10.1 for the correction"}, "notes": ["An electron that might trap itself beside it wasn't sought. Only the nearest neighbours are listed, so longer bonds may be left out."], "structure": {"cell": {"a": 5.289, "b": 5.176, "c": 7.66, "beta": 99.41}, "sites": [["Cd", "2a", 0, 0, 0], ["P", "4e", 0.2623, 0.2104, 0.7519], ["P", "4e", 0.3995, 0.602, 0.1003]], "relaxed_in": "r²SCAN", "starting_structure": "a measured one from the Crystallography Open Database"}, "values": {"host_band_gap_eV": 1.03, "stable_charges": [0], "transition_levels": [], "formation_energy_with_fermi_level_at_valence_band_top_eV": {"0": 0.13}, "formation_energy_with_fermi_level_in_mid_gap_eV": 0.13, "growth_for_these_energies": {"favours_the_defect": "most", "chemical_potentials_from_elements_at_0_K_eV": {"As": 0.0, "P": -0.05}, "in_equilibrium_with": ["elemental As", "solid CdP₂ from the Materials Project"]}}, "ground_state": {"method": "r²SCAN", "program": "our DFT code", "energy_above_hull_meV_per_atom": 0, "magnetic_order": "none"}, "repeats": [{"of": "the study of a defect", "report": ["With r²SCAN, our DFT code recomputed the charge states that are stable or nearly so, on VASP's structures, with its own PAW files and elemental energies. The conditions of growth, the permittivity and HSE06's shift of the band edges weren't recomputed. Our DFT code's orbitals weren't examined, so VASP's runs decide which states count, and which of them move with a band edge. VASP's values are in brackets. Counting from the valence-band top, it has no level in the gap. The defect's formation energy in mid-gap is 0.12 eV (0.13 eV).", "VASP finds no donor level, and the states that our DFT code repeated give none. VASP finds no acceptor level, and the states that our DFT code repeated give none."], "run_times": {"this_calculation": ["Our DFT code, r²SCAN single point, 2 runs (50 atoms, 1 k-point): 16 to 19 s each on 4 vCPUs (AMD EPYC).", "Our DFT code, r²SCAN single point with band energies (10 atoms, 90 k-points, bands at 26 k-points): 13 s on 4 vCPUs (AMD EPYC).", "Together these used 3.2 vCPU-minutes."]}}], "notes_on_the_results": {"notes": ["Charges from +2 to −2 were calculated, in a supercell of 50 atoms whose images lie 10.0 Å apart. There, at one mean-value k-point, away from Γ, VASP relaxed 16 defect structures with PBEsol, and then, with r²SCAN, the best at each charge that the defect held. A relaxation stops, often at its first step in the second functional, once it is predicted to gain under 4 meV more in the first or 8 meV in the second, and that gain is counted. One that runs out of steps may have up to 50 meV left. The size correction (after Kumagai and Oba) uses a static permittivity of 16 to 26 by axis. Of two sites it is on the one that is lowest at a charge of 0, by 0.05 eV in PBEsol. Its other charges were started only there, and on another site its levels may differ.", "Aligned by the mean electrostatic potential, HSE06's valence-band top lies 0.24 eV below r²SCAN's, and its conduction-band bottom 0.17 eV above r²SCAN's, whose gap is 0.62 eV with the supercell's settings. Unless it is said below, a deep level stays put while those edges move, so its depth changes by that edge's shift.", "The defect is neutral at every Fermi level, with no level in the gap.", "At a charge of 0, it has 2 P at 2.30 Å and 2 Cd at 2.70 to 2.80 Å, where P had 2 P at 2.18 Å and 2 Cd at 2.65 to 2.75 Å.", "The remaining notes are on the crystal's structure and ground state.", "At its size, the gap in r²SCAN is typically 20 to 40% too narrow, by our tests, and can be under half the real one."], "on_the_method": {"known_error": "This sort of defect wasn't checked systematically, but donors' levels deeper than 0.1 eV were 0.4 eV from measured ones on average, and anion vacancies' 0.6 eV; formation energies were 0.5 eV off for Schottky and Frenkel pairs, nearly all in halides, and a like calculation of neutral oxygen vacancies was 0.8 eV off."}}, "run_times": {"this_property": ["Our DFT code, r²SCAN single point (10 atoms, 48 k-points): 8 s on 4 vCPUs (AMD EPYC).", "Our DFT code, HSE06 single point with band energies (10 atoms, 72 k-points, bands at 5 k-points): 91 s on 16 vCPUs (AMD EPYC).", "Our DFT code, r²SCAN single point with band energies (10 atoms, 90 k-points, bands at 4 k-points): 10 s on 4 vCPUs (AMD EPYC).", "Our DFT code, r²SCAN DFPT Γ-point phonons, permittivity and Born charges with their ground state (10 atoms, 120 k-points, 486-point k-mesh for the density and further k-points of its own for the field's response): 78 s on 16 vCPUs (AMD EPYC).", "Our DFT code, r²SCAN DFPT Γ-point phonons with their ground state (10 atoms, 420 k-points): 64 s on 16 vCPUs (AMD EPYC).", "pydefect, finite-size charge corrections, 12 runs: 2 to 3 s each on 4 vCPUs, summing to 25 s.", "Its runs, timed or not, include those on the perfect crystal, and any on an element, but not those behind its hull of competing phases."]}}